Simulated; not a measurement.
{"formula": "KBeP", "space_group": "C2/m", "property": "orbital make-up of the electronic states", "method": {"name": "r²SCAN, with Löwdin's projections of the states", "program": "our DFT code", "known_error": "In our tests on 61 crystals, our DFT code and VASP agreed within 0.05 eV on a centre and 1 point on a share nine times in ten, but another choice of orbitals often changes a share by 10 to 60% of itself, and typically moves a centre by 0.1 eV, or by 0.3 for an early metal's d and 0.7 for a metal's p."}, "notes": ["Our DFT code projects the states on free atoms' orbitals, made orthogonal by Löwdin's method, and our own script averages over energy, so counts and shares are approximate.", "A shell's centre is the mean energy of the middle 80% of its filled states, over all its element's atoms, and its marks are the means around their 10% and 90% points. Its count includes its share of the bonds, so a formally empty shell has one too.", "Energies are from the valence-band top, and states are counted down to −17 eV. A shell may have gaps between its marks, so its centre is a mean and needn't be a level. Weight in a distant band can pull a mark far out, and the centre too.", "The shares of the highest filled and the lowest empty state are means over any states that are degenerate with them. Those within 0.3 eV can differ, since a flatter band nearby can outweigh that state.", "The remaining notes are on the crystal's structure and ground state.", "The gap in r²SCAN is typically 20 to 30% too narrow, by our tests."], "caution": "Some of these results are doubtful; see the notes after them.", "values": {"filled_shells": {"K 3p": {"electrons_per_atom": 6.0, "centre_eV": -14.25, "lower_mark_eV": -14.4, "upper_mark_eV": -14.1}, "P 3p": {"electrons_per_atom": 4.1, "centre_eV": -1.8, "lower_mark_eV": -4.0, "upper_mark_eV": -0.4}}, "shares_within_0.3_eV_of_the_valence_band_top_percent": {"P 3p": 86, "the rest": 14}, "shares_within_0.3_eV_of_the_conduction_band_bottom_percent": {"P 3p": 8, "the rest": 92}, "shares_of_the_highest_filled_state_percent": {"P 3p": 83, "the rest": 17}, "shares_of_the_lowest_empty_state_percent": {"P 3p": 7, "the rest": 93}}, "structure": {"cell": {"a": 12.736, "b": 3.712, "c": 5.964, "beta": 105.2}, "sites": [["K", "4i", 0.0887, 0, 0.3119], ["Be", "4i", 0.215, 0, 0.9145], ["P", "4i", 0.359, 0, 0.1994]], "relaxed_in": "r²SCAN", "starting_structure": "a calculated one from the Alexandria database"}, "ground_state": {"method": "r²SCAN", "program": "our DFT code", "energy_above_hull_meV_per_atom": 0, "magnetic_order": "none"}, "notes_on_the_results": {"notes": ["The highest energy at which K 3p holds most of the states is −14.09 eV, and the next band begins 3.15 eV above that.", "The rest of the states lies in shells that aren't named, such as most elements' outer s, or in no orbital, as between the atoms. At the conduction-band bottom it is so large that the named shells are a poor description. Most metals' empty p shells aren't projected on, so their neighbours' counts and shares take in part of that weight."]}, "run_times": {"this_property": ["Our DFT code, r²SCAN single point with density of states (6 atoms, 245 k-points, 2,560-point k-mesh for the density of states): 17 s on 16 vCPUs (Intel Xeon)."]}}